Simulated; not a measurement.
{"formula": "Rb5GeP3", "space_group": "Pnma", "property": "spin–orbit splittings at the band edges", "method": {"name": "r²SCAN with spin–orbit coupling", "program": "dft", "known_error": "In our tests on 11 semiconductors with no atom heavier than tellurium, r²SCAN's split-off energies were typically 5% under the measured ones (in Carrier and Wei, arXiv:cond-mat/0403409), while its gaps are usually too narrow, and its spin splittings have had only one test against measurement (Sakano et al., arXiv:1205.3005)."}, "notes": ["The bands, and so the gap, were made self-consistent with spin–orbit coupling, with no atom moved.", "The crystal has an inversion, which with time reversal keeps every level twofold, so no band's spins are split.", "Coordinates of k are in the reciprocal axes of the conventional cell."], "caution": "The crystal's structure or ground state is in some doubt; see the notes after the results.", "values": {"r²SCAN_gap_without_the_coupling_eV": 1.0, "r²SCAN_gap_with_the_coupling_eV": 1.0, "valence_top_at": "near k = (0.33, 0, 0)", "conduction_bottom_at": "near k = (0, 0.48, 0)", "valence_spin_splitting_meV": 0, "valence_spin_splitting_coefficient_α_eV_Å": 0, "conduction_spin_splitting_meV": 0, "conduction_spin_splitting_coefficient_α_eV_Å": 0}, "structure": {"cell": {"a": 13.855, "b": 5.535, "c": 15.161}, "sites": [["Rb", "4c", 0.0539, 0.25, 0.1529], ["Rb", "4c", 0.0662, 0.25, 0.4458], ["Rb", "4c", 0.1164, 0.25, 0.6826], ["Rb", "4c", 0.2809, 0.25, 0.2869], ["Rb", "4c", 0.3554, 0.25, 0.5455], ["Ge", "4c", 0.2613, 0.25, 0.926], ["P", "4c", 0.1, 0.25, 0.9057], ["P", "4c", 0.3135, 0.25, 0.067], ["P", "4c", 0.3663, 0.25, 0.8105]], "relaxed_in": "r²SCAN+rVV10", "starting_structure": "a calculated one from the Materials Project"}, "ground_state": {"method": "r²SCAN+rVV10", "program": "dft", "energy_above_hull_meV_per_atom": 0, "magnetic_order": "none"}, "notes_on_the_results": {"notes": ["Without the coupling, neither edge is a threefold level that lies clear of the other bands, so no split-off energy is given.", "The remaining notes are on the crystal's structure and ground state.", "The crystal's relaxation moved far from the starting structure.", "At its size, the gap in r²SCAN+rVV10 is typically 20 to 40% too narrow, by our tests, and can be under half the real one."]}, "run_times": {"this_property": ["r²SCAN single point (36 atoms, 8 k-points): 24 s on 4 vCPUs (AMD EPYC).", "r²SCAN single point (36 atoms, 40 k-points): 17 s on 16 vCPUs (AMD EPYC).", "r²SCAN single point with band energies, 2 runs (36 atoms, 8 k-points): 39 s (bands at 37 k-points) and 49 s (bands at 36 k-points) on 16 vCPUs.", "r²SCAN+SOC single point with band energies (36 atoms, 8 k-points, with a search for the band edges over many further k-points): 52 s on 16 vCPUs (AMD EPYC).", "Together these used 43 vCPU-minutes."]}}